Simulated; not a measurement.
{"formula": "NpTe", "space_group": "Pm-3m", "property": "Bader charges", "method": {"name": "r²SCAN+rVV10, with Bader's analysis of the density", "program": "our DFT code", "known_error": "In our tests on over 100 crystals, our DFT code's and VASP's mean charges of an element differed by 0.01 e in the median, and by about 0.3 e at most, in perchlorates, where our DFT code's match a calculation with all the electrons."}, "notes": ["A Bader charge is not an oxidation state: in a salt it's usually smaller, and in an alloy it also counts how the atoms share the space.", "Our own script averages the atoms' charges, and gives any maximum of the density on a bond between two like atoms of a non-metal or metalloid to those atoms.", "Electrons between the atoms, as in an electride, count as an atom's unless the density has a maximum there.", "The values leave out spin–orbit coupling.", "The remaining notes are on the crystal's structure and ground state.", "A real form can lie above another if it is made at high pressure or temperature. DFT can also misrank two forms, as r²SCAN puts rutile above anatase, and hcp Co above bcc.", "A partly filled 5f shell has several states in r²SCAN, and a calculation can end in one that is up to 0.1 eV per atom above the lowest, with another gap and another ranking of the magnetic orders. In our tests, r²SCAN's volumes for metals with moments on uranium, plutonium or americium ran from 6% too small to 15% too large.", "The ground state's moments on neptunium are the spins alone, without the orbital moments that spin–orbit coupling brings. The real moments on neptunium, and their order, may be quite different, and in many such metals they vanish.", "DFT can miss strong correlation in the 5f bands of neptunium, so the real states at the Fermi level may be quite different.", "r²SCAN+rVV10 can give a metal moments that are too large, or that the real one lacks, and can choose the wrong order."], "caution": "The crystal's structure or ground state is in some doubt; see the notes after the results.", "structure": {"cell": {"a": 3.826}, "sites": [["Np", "1a", 0, 0, 0], ["Te", "1b", 0.5, 0.5, 0.5]], "relaxed_in": "r²SCAN+rVV10", "starting_structure": "a calculated one from the Materials Project"}, "values": {"mean_charges_e": {"Np": 1.17, "Te": -1.17}, "mean_basin_volumes_Å3": {"Np": 24.3, "Te": 31.7}}, "ground_state": {"method": "r²SCAN+rVV10", "program": "our DFT code", "energy_above_hull_meV_per_atom": 27, "magnetic_order": "ferromagnetic"}, "notes_on_the_results": {"notes": ["The remaining notes are on the crystal's structure and ground state.", "The crystal lies 27 meV per atom above another structure of this formula, one from the Materials Project in space group Fm-3m.", "A distortion to a lower symmetry strains the crystal by up to 1.1%, which is averaged out in the structure that is given."]}, "run_times": {"this_property": ["Our DFT code, r²SCAN+rVV10 single point with Bader charges (2 atoms, 4,000 k-points, spin-polarised): 65 s on 4 vCPUs (AMD EPYC)."]}}